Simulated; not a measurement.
{"formula": "Cs3Ho2YS6", "space_group": "C2/m", "property": "relaxed structure and formation energy", "method": {"name": "r²SCAN+rVV10", "program": "our DFT code"}, "notes": ["A learned potential took the relaxation's first steps, and DFT finished it. No distortion of lower symmetry was looked for, except any that an order of spins or orbitals brings, so the crystal may be unstable against one.", "The hull is built from a list of measured and predicted phases of these elements, in the same method. Most of those were relaxed by a learned potential and then loosely by DFT, which in a few left the potential's cell as it was.", "A label such as Cs1 counts that element's sites, in the structure's order.", "The formation energy is relative to bcc Cs, hcp Ho (taken without spin, though weak 5d moments would lower that metal by about 20 meV per atom in r²SCAN with 4f frozen), hcp Y (ferromagnetic in r²SCAN+rVV10, unlike the real metal; the moments lower that metal by about 40 meV per Y atom) and orthorhombic S₈.", "Our list of phases has no other structure of this formula, so none was compared.", "Ho is calculated as trivalent, with its 4f electrons held in the core, so their moment and levels are left out. Its PAW file is pslibrary's, regenerated with an added f projector that was set by agreement with VASP.", "Holding 4f in the core leaves false steps in formation energy from one lanthanide to the next. The energy above the hull mostly cancels these steps. A frozen 4f shell overstates the lanthanides' contraction. In our r²SCAN tests against measured cells, insulators' volumes were typically 2% too large with Pr or Nd and 1 to 2% too small with Dy to Tm, against 0.5% too large with Y, La or Lu.", "The gap in r²SCAN+rVV10 is usually too narrow, but the 4f levels that are left out, above all Pr's and Tb's, can really lie inside a wide gap, and make the real one narrower still."], "values": {"formation_energy_eV_per_atom": -2.178, "energy_above_hull_meV_per_atom": 3, "band_gap_eV": 2.42, "gap_is_direct": false, "least_direct_gap_eV": 2.75, "density_g_per_cm3": 4.93, "volume_Å3_per_atom": 28.36, "magnetic_order_without_4f_moments": "none", "dimensions_of_bonding": 3, "is_polar": false, "nearest_neighbours_Å": {"Ho–S": 2.75, "Y–S": 2.76, "Cs–S": 3.45}, "neighbours": {"Cs1": "6 S (2 at 3.45 and 4 at 3.46 Å)", "Cs2": "6 S (2 at 3.45 and 4 at 3.46 Å)", "Ho": "6 S at 2.75 Å [HoS₆ octahedron, angles 85 to 94°]", "Y": "6 S at 2.76 Å [YS₆ octahedron, angles 85 to 95°]", "S1": "2 Ho at 2.75 Å, 1 Y at 2.76 Å and 3 Cs (1 at 3.45 and 2 at 3.46 Å)", "S2": "2 Ho at 2.75 Å, 1 Y at 2.76 Å and 3 Cs (1 at 3.45 and 2 at 3.46 Å)"}, "lowest_mixture_of_other_formulas": [{"formula": "CsHoS2", "space_group": "P6_3/mmc", "share_of_atoms": 0.667, "formation_energy_eV_per_atom": -2.181, "structure_is_from": "the Materials Project"}, {"formula": "CsYS2", "space_group": "P6_3/mmc", "share_of_atoms": 0.333, "formation_energy_eV_per_atom": -2.181, "structure_is_by_analogy": true}], "energy_above_that_mixture_meV_per_atom": 3}, "structure": {"cell": {"a": 7.002, "b": 12.127, "c": 8.349, "beta": 106.24}, "sites": [["Cs", "2a", 0, 0, 0], ["Cs", "4g", 0, 0.3336, 0], ["Ho", "4h", 0, 0.1667, 0.5], ["Y", "2d", 0, 0.5, 0.5], ["S", "4i", 0.2258, 0, 0.6824], ["S", "8j", 0.2284, 0.3325, 0.6825]], "relaxed_in": "r²SCAN+rVV10", "before_relaxation": {"source": "a calculated one from the Alexandria database", "space_group": "C2/m", "cell": {"a": 7.094, "b": 12.286, "c": 8.402, "beta": 106.35}, "sites": [["Cs", "2a", 0, 0, 0], ["Cs", "4g", 0, 0.3335, 0], ["Ho", "4h", 0, 0.1667, 0.5], ["Y", "2d", 0, 0.5, 0.5], ["S", "4i", 0.2256, 0, 0.6812], ["S", "8j", 0.2279, 0.3326, 0.6812]]}}, "notes_on_the_results": {"notes": ["Through its 6 S, Ho shares edges with 3 Ho and 3 Y. Through its 6 S, Y shares edges with 6 Ho. That count leaves out Cs.", "No moments survive from a start with parallel spins.", "The band gap is indirect, from Γ to the zone-boundary point k = (0.5, 0.5, −0.5). The least direct gap lies at a point near k = (0.5, 0.39, −0.5). Here k is in the reciprocal axes of the conventional cell."], "on_the_method": {"known_error": "On compounds with a large volume per atom in our tests, it missed measured formation enthalpies by 0.06 eV per atom and volumes by 1.7% on average. Its competing phases and elements may have used any of our builds. Put on one zero, their energies agreed within 0.13 meV per atom in nine of ten, but about one magnetic run in fifty ended in another state."}}, "run_times": {"relaxation_and_ground_state": ["The learned potential PET-OMat, first guess at the structure, which DFT may not use (12 atoms): 8 s on 4 vCPUs (AMD EPYC).", "Our DFT code, r²SCAN+rVV10 single point (12 atoms, 30 k-points, spin-polarised): 91 s on 4 vCPUs (Intel Xeon).", "Our DFT code, r²SCAN+rVV10 single point (12 atoms, 108 k-points): 9 s on 16 vCPUs (Intel Xeon).", "Our DFT code, r²SCAN+rVV10 relaxation (12 atoms, 30 k-points, 6 steps): 11 s on 16 vCPUs (Intel Xeon).", "Our DFT code, r²SCAN+rVV10 single point with band energies, 3 runs (12 atoms, 30 k-points): from 10 s (bands at 51 k-points) to 13 s (bands at 77 k-points) on 16 vCPUs (Intel Xeon), summing to 35 s.", "Together these used 21 vCPU-minutes."]}}